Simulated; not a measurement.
{"formula": "CrO(AsO4)", "space_group": "P2_1/c", "property": "refractive index and optical absorption", "method": {"name": "r²SCAN+U+rVV10 by independent particles, moved to HSE06's gap, without excitons, local fields, phonons or spin–orbit coupling", "program": "dft", "known_error": "We have no test on magnets, and in our tests on 54 other crystals with direct gaps over 1.2 eV, it missed the refractive index measured below the gap by 3% on average."}, "notes": ["The onsets share the error of HSE06's gap. In our tests on 44 magnetic insulators of 3d metals, HSE06 missed the measured gap, mostly an edge of absorption, by 0.7 eV on average, and was usually too wide.", "Coordinates of k are in the reciprocal axes of the conventional cell.", "The remaining notes are on the crystal's structure and ground state.", "In our tests on oxides, the gap in r²SCAN with a U missed measured ones by 0.5 eV on average, and was about as often too wide as too narrow.", "r²SCAN+U+rVV10 can choose the wrong magnetic order, or give one to a crystal that really has none."], "caution": "Some of these results are doubtful; see the notes after them.", "structure": {"cell": {"a": 6.236, "b": 7.985, "c": 8.81, "beta": 134.7}, "sites": [["Cr", "4e", 0.1161, 0.1703, 0.1595], ["As", "4e", 0.3853, 0.748, 0.8426], ["O", "4e", 0.0945, 0.1385, 0.6342], ["O", "4e", 0.1151, 0.6128, 0.6407], ["O", "4e", 0.242, 0.6261, 0.4066], ["O", "4e", 0.3212, 0.1355, 0.4426], ["O", "4e", 0.4847, 0.1333, 0.2363]], "relaxed_in": "r²SCAN+U+rVV10 (U = 1 eV on Cr)", "starting_structure": "a guess, made by putting other elements into another crystal's structure, and relaxing or resizing it with learned potentials"}, "values": {"refractive_index_at_long_wavelengths": 2.13, "electronic_permittivity": 4.54, "refractive_index_at_589_nm": 2.22, "refractive_index_at_589_nm_by_polarisation": {"at 30° from c": 2.19, "at 15° from a": 2.2, "along b": 2.26}, "birefringence_at_long_wavelengths": 0.075, "birefringence_at_589_nm": 0.061, "abbe_number": 16, "onset_of_direct_absorption_at_1_per_μm_eV": 3.14, "onset_above_band_gap_eV": 0.08, "onset_of_direct_absorption_at_10_per_μm_eV": 3.58, "direct_absorption_at_589_nm_per_μm": 0, "efficiency_of_an_ideal_solar_cell_0.5_μm_thick_by_direct_absorption_percent": 3.2}, "ground_state": {"method": "r²SCAN+U+rVV10", "program": "dft", "energy_above_hull_meV_per_atom": 55, "magnetic_order": "ferromagnetic"}, "notes_on_the_results": {"notes": ["Every transition is moved up by 1.57 eV, which makes the least direct gap 3.10 eV, as in HSE06. The band gap in HSE06 is 3.06 eV, and without phonons nothing is absorbed between the two.", "The transition across r²SCAN+U+rVV10's least direct gap, at a point near k = (0.5, 0.38, 0), is weak: its Kane energy 2|p|²/m is 0.03 eV, as a mean over polarisations. That is summed over the 2 transitions within about 0.03 eV of the lowest. No transition at that point up to 3.0 eV higher has a mean Kane energy of 1 eV.", "The polarisations' onsets lie close together: their spread, from where one reaches 1 per μm to where all do, is 0.06 eV.", "Up to 10 eV, the mean ε₂, smoothed by 0.1 eV, has a peak of 6.4 at 7.1 eV.", "Sunlight (AM1.5G) offers 1.6 mA/cm² above the band gap of 3.06 eV, of which a film 500 nm thick on a mirror, with no reflection at its front, absorbs 1.2. With only the radiative loss of a perfect absorber with that gap, a film's efficiency would be 3.2%. That is as uncertain as the absorption near the edge.", "The shift exceeds the gap that it corrects, so the strength of the absorption near the edge is uncertain. Where that absorption is strong, the index is uncertain too, even at long wavelengths. In a magnet one shift for all transitions is crude, and those within an ion's own shell, which colour many such crystals, are missing.", "The remaining notes are on the crystal's structure and ground state.", "The crystal's strongest bonds, judged by their lengths, formed layers before its relaxation, and now form a three-dimensional network."]}, "run_times": {"this_property": ["HSE06 single point with band energies (28 atoms, 24 k-points, bands at 8 k-points, spin-polarised): 46 s on 16 vCPUs (AMD EPYC).", "r²SCAN+U+rVV10 single point with independent-particle optics (28 atoms, 120 k-points, 60-point k-mesh for the optics, 213 bands, k·p interpolation between the k-points, spin-polarised): 75 s on 16 vCPUs (AMD EPYC).", "r²SCAN+U+rVV10 single point with independent-particle optics (28 atoms, 120 k-points, 1 k-point for the optics, 58 empty bands, spin-polarised): 77 s on 16 vCPUs (AMD EPYC).", "Together these used 53 vCPU-minutes."]}}